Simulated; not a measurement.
{"step": "NbBr5* → NbBr4* + Br*", "covered_by": "Si*, 21 in the cell, or 13.7 a nm²", "face": "NbSi₂(10-12)", "about": "Part of a network of reactions for the thermal atomic layer deposition of NbSi2 on itself. The slab was cut from the crystal at rev-vdW-DF2's lattice (a = 4.810, c = 6.607 Å), and is 7.6 Å thick, with its lowest 52% of atoms held and Si outermost. In rev-vdW-DF2 it had the lowest surface energy, by only 1 to 3%, of 24 endings of 6 low-index faces that aren't polar, each in its smallest cell, at chemical potentials midway between those of the film's equilibria with its two neighbouring solids. In rev-vdW-DF2's tests of this slab with Cl, CO and an adatom, a finer k-mesh than the energies' moved an energy of adsorption by up to 0.006 eV (0.5%), a wider cell (where the site was the same) by 0.01 eV (1.0%), and more held layers by 0.03 eV (2.5%), where the percentages are of those energies' mean size.", "method": "Plane-wave PAW DFT in our DFT code. rev-vdW-DF2 made the structures and vibrations, from starts that learned potentials proposed, and r²SCAN+rVV10, optB88-vdW and RPBE are single points on those structures. optB88-vdW is close kin to rev-vdW-DF2, so their agreement shows little. RPBE has no dispersion, so it binds large fragments too weakly, to the slab and to each other. A star marks what is adsorbed. Energies are electronic, with no zero-point energy unless they say so. PET-MAD ran with D3 dispersion. The slab is Nb27Si60, with its lowest 45 atoms held, in a cell of 1.53 nm² by 27.5 Å, with a dipole correction. Its k-mesh is 2×2 shifted for structures and 3×3 shifted for energies, which are extrapolated from a Gaussian smearing of 0.2 eV. Each energy had a search for lower electronic states. rev-vdW-DF2's also tested for a magnet, and the other methods have spin only where it found one. In a bond or a structure the slab's atoms are marked (s) and the layer's (l), and z is from the slab's highest atom under the layer alone. Atoms count as bonded within 1.22 times the sum of their covalent radii plus 0.1 Å, and hollows of different stacking aren't told apart. Wavenumbers are with the slab held still, so by the reduced mass the stretch of a bond to one of its atoms is too low, by up to about half where that atom is much the lighter. The layer is held still too, so the stretch of a heavy atom's bond to one of its light atoms can be several times too low. The layer serves as the surface. Its atoms stay near their places in the lowest arrangement found in which all touch the slab, and none of the slab's moves by over about 1.8 Å. Each energy is taken against that layer alone. Whatever the equation names is added to the whole layer. Whether such a layer would form, or last at a process's temperature, isn't tested here. Each reactant and product is at its lowest found, in a cell of its own with the whole layer.", "the_layer_alone_in_rev-vdW-DF2": {"copies_by_their_bonds": {"Si to 1 Nb and 1 Si": 9, "Si to 1 Si": 4, "Si to 2 Nb and 2 Si": 2, "Si to 1 Nb and 3 Si": 2, "Si to 1 Nb and 2 Si": 2, "Si to 2 Nb and 1 Si": 1, "Si to 2 Si": 1}, "contacts_of_bonding_length_between_copies": {"Si–Si": 29}}, "search": "The learned potential PET-MAD began 18 scans and 40 guesses with the bonds half made, and refined the lowest. DFT tried 2 of its lowest paths, and a lower one may exist. Moves between sites are taken to be faster than the step.", "known_errors": ["Against 15 barriers of small molecules on Ru, Rh, Ir and NiAl, derived from measurements (three are those of functionals that match molecular beams, one of them RPBE), the mean absolute error was 0.41 eV (46% of the mean size) in rev-vdW-DF2, 0.50 (55%) in r²SCAN+rVV10, 0.35 (39%) in optB88-vdW and 0.16 (18%) in RPBE. On average rev-vdW-DF2 put the 7 from the gas 0.56 eV (77%) too low, the 5 splittings on the surface 0.29 eV (31%) too low and the 3 recombinations 0.28 eV (22%) too high. In rev-vdW-DF2, 29 differences between them of over 0.2 eV (0.87 on average) were 58% off, and 86% had the right sign. So rev-vdW-DF2 missed our pass mark (0.2 eV and 25%, with differences under 50% off and 85% right in sign). RPBE met it. Trends between faces are barely tested. No measured case had a halogen, a precursor or a large ligand, or was on Mo or a silicide.", "In all 26 whole reactions that were checked against tabulated enthalpies (of metal halides, carbonyls and RuO₄), all four methods put the way from the gaseous precursor to the film too far uphill, by a mean 1.6 to 1.9 eV a molecule (47% to 57% of the mean size). Their spread doesn't show this error, and how it's shared among the steps is unknown.", "That check is of clean faces. Among spectators only two values were checked, water's binding among O on Ru and CO's barrier to burning among O on Rh (with 0.44 of a layer, against the measured 0.5), and the mean absolute error was 0.18 eV (20% of the mean size) in rev-vdW-DF2, 0.33 (37%) in r²SCAN+rVV10, 0.18 (21%) in optB88-vdW and 0.27 (30%) in RPBE. These are too few for a pass.", "A lower arrangement may exist. A fragment that is no step's reactant has seldom had such a start.", "Of 161 random states and tops on covered faces, a search twice as long from another seed found one lower by over 0.1 eV for 29 (18%), by 1.12 eV at most, and only a higher one for 25. It found one for 1 of the 2 that had none.", "In 14 random cases with no spin in the narrower cells, VASP's r²SCAN+rVV10 gave the saddles' heights over their two ends within 0.008 eV of this program's on average (1.0% of their mean size), and 0.04 eV at worst."], "outcome": "The top is a saddle that was converged on DFT's forces, with a negative curvature along its mode. DFT relaxations from its two sides gave the structures before and after it. Those could stop at 0.05 eV/Å, so either may be a shelf and no true minimum.", "top_above_the_reactants_eV": {"covered": {"rev-vdW-DF2": 0.63, "r²SCAN+rVV10": 0.65, "optB88-vdW": 0.45, "RPBE": 0.57, "range": "0.20 eV, 35% of their mean size (0.20 eV without RPBE)"}, "clean": {"rev-vdW-DF2": 0.13, "r²SCAN+rVV10": 0.11, "optB88-vdW": 0.13, "RPBE": 0.12}}, "top_above_the_free_molecule_eV": {"covered": {"rev-vdW-DF2": -1.33, "r²SCAN+rVV10": -1.59, "optB88-vdW": -1.49, "RPBE": 0.25, "range": "1.84 eV, 158% of their mean size (0.26 eV without RPBE)", "signs": "differ, but only by RPBE's"}, "clean": {"rev-vdW-DF2": -2.76, "r²SCAN+rVV10": -2.86, "optB88-vdW": -2.61, "RPBE": -0.96}}, "rise_of_the_top_from_the_clean_face_eV": {"rev-vdW-DF2": 1.43, "r²SCAN+rVV10": 1.27, "optB88-vdW": 1.11, "RPBE": 1.22, "range": "0.32 eV, 25% of their mean size (0.32 eV without RPBE)", "signs": "agree"}, "rates": {"about": "By transition-state theory, at kT/h over the highest in free energy of the top and the two sides, with no tunnelling, diffusion or count of equivalent paths. Where two fragments meet, a constant is per site, and is to be multiplied by both coverages. The adsorbate's atoms vibrate harmonically on a rigid slab, with imaginary modes and those under 50 cm⁻¹ raised to that, which understates the entropy of what is loosely bound. They leave out the layer's own vibrations and the entropy of its arrangements. The products apart have no energy here, so no rise to them is counted.", "°C": [200, 300, 400], "forward": {"rev-vdW-DF2_zero_point_change_to_the_top_eV": -0.01, "rev-vdW-DF2_prefactor_over_the_top_at_300_°C_per_s": "8.3e+12", "log10_rate_constant_per_s": {"rev-vdW-DF2": [6.3, 7.5, 8.3], "r²SCAN+rVV10": [6.0, 7.3, 8.1], "optB88-vdW": [8.2, 9.0, 9.6], "RPBE": [6.9, 8.0, 8.7], "range": [2.2, 1.7, 1.5], "range_without_RPBE": [2.2, 1.7, 1.5]}}, "from_the_gas": {"about": "Of an ideal gas that is trapped at every collision, and then either leaves or takes this step, on 15 sites a nm².", "collisions_per_site_and_s_at_10_Pa": [3600.0, 3300.0, 3100.0], "log10_chance_per_collision": {"rev-vdW-DF2": [0.0, 0.0, 0.0], "r²SCAN+rVV10": [0.0, 0.0, 0.0], "optB88-vdW": [0.0, 0.0, 0.0], "RPBE": [-8.3, -7.7, -7.2], "range": [8.3, 7.7, 7.2], "range_without_RPBE": [0.0, 0.0, 0.0]}}}, "in_rev-vdW-DF2": {"apart": {"NbBr5*": "Nb to 3 Si; Br to 1 Si (×4)"}, "along_the_path": {"before": {"eV_against_the_top_on_the_structures_mesh": -0.19, "parting_Nb1–Br2_Å": 2.87, "bonded": "Nb to 2 Si; Br to 1 Si (×2)"}, "top": {"eV_against_the_top_on_the_structures_mesh": 0.0, "parting_Nb1–Br2_Å": 4.23, "bonded": "Nb to 2 Si; Br to 1 Si (×2)"}, "after": {"eV_against_the_top_on_the_structures_mesh": -0.12, "parting_Nb1–Br2_Å": 4.83, "bonded": "Nb to 2 Si; Br to 1 Si (×2)"}}, "at_the_top": {"bonds_to_the_slab_Å": {"Nb1–Si(l)": [2.63, 2.75], "Br2–Si(l)": [2.27], "Br5–Si(l)": [2.48]}, "own_bonds_Å": {"Nb1–Br3": 2.56, "Nb1–Br4": 2.48, "Nb1–Br5": 2.87, "Nb1–Br6": 2.42}, "bader_charge_e": -0.9, "bader_charges_e": {"Nb1": 1.58, "Br2": -0.63, "Br3": -0.49, "Br4": -0.43, "Br5": -0.51, "Br6": -0.42}, "work_function_eV": {"the_layer_alone": 4.68, "with_it": 5.17}, "moment_of_the_cell_μB": 0.29, "wavenumbers_cm-1": "19i 26 35 39 51 56 59 75 83 88 98 113 135 146 196 213 258 280", "structure_Å": "Nb1 0.00 0.00 3.62; Br2 1.91 -3.62 4.69; Br3 -2.23 -1.11 4.22; Br4 0.58 -0.58 5.97; Br5 2.73 0.85 3.76; Br6 -0.54 2.36 3.76; Si(l) -1.45 -0.37 1.32; Si(l) 1.43 -1.01 1.66; Si(l) 2.29 -3.08 2.51; Si(l) 3.73 0.10 1.61"}}, "doubts": ["Some of these results are doubtful; see the notes after them."], "notes_on_the_results": {"doubts": ["NbBr5* moves an atom of the slab or the layer by 1.36 Å, so it doesn't simply lie on the face as that was cut.", "In rev-vdW-DF2 1 of 5 starts of NbBr5* on the clean face didn't stay as they were. The lowest of those became NbBr3* + 2 Br*, 0.40 eV below the given state, which may be short-lived.", "On PET-MAD 44 of 112 starts of NbBr5* on the clean face broke up, so it may split as it lands. Its state is only the lowest that stayed whole.", "The top moves distant atoms of the slab or the layer by up to 0.54 Å, so its energy may include a change of the face itself."]}, "run_times": ["a search for a fragment's layers with the learned potential PET-MAD (120 atoms): 4,608 s on 16 vCPUs (AMD EPYC).", "anneals by molecular dynamics, and relaxations with a learned potential, and not DFT (108 atoms): 109 s on one shared H100.", "relaxations with a learned potential, and not DFT (108 atoms): 1 s on one shared H100.", "rev-vdW-DF2 relaxation of a slab in our DFT code, 5 runs (108 atoms): 69 to 449 s each on 16 vCPUs (AMD EPYC, Intel Xeon).", "rev-vdW-DF2 single point on a slab in our DFT code, with a search for lower electronic states, 3 runs (108 atoms): 25 to 226 s each on 16 vCPUs (AMD EPYC).", "a search for a fragment's poses with the learned potential PET-MAD (114 atoms): 1,226 s on 16 vCPUs (AMD EPYC).", "a search for a step's saddles with the learned potential PET-MAD (114 atoms): 1,392 s on 16 vCPUs (Intel Xeon).", "rev-vdW-DF2 search for a saddle and its ends in our DFT code, with the learned potential PET-MAD choosing the steps (114 atoms): 1,197 s on 16 vCPUs (AMD EPYC).", "r²SCAN+rVV10 single point on a slab in our DFT code, with a search for lower electronic states (108 atoms): 526 s on 16 vCPUs (Intel Xeon).", "optB88-vdW single point on a slab in our DFT code, with a search for lower electronic states (108 atoms): 140 s on 16 vCPUs (Intel Xeon).", "RPBE single point on a slab in our DFT code, with a search for lower electronic states (108 atoms): 109 s on 16 vCPUs (Intel Xeon).", "rev-vdW-DF2 single point on a slab in our DFT code, with a search for lower electronic states (114 atoms): 172 s on 32 vCPUs (AMD EPYC).", "r²SCAN+rVV10 single point on a slab in our DFT code, with a search for lower electronic states (114 atoms): 190 s on 32 vCPUs (AMD EPYC).", "optB88-vdW single point on a slab in our DFT code, with a search for lower electronic states (114 atoms): 415 s on 32 vCPUs (Intel Xeon).", "RPBE single point on a slab in our DFT code, with a search for lower electronic states (114 atoms): 193 s on 32 vCPUs (AMD EPYC).", "rev-vdW-DF2 force constants of an adsorbate by finite differences in our DFT code (114 atoms): 2,621 s on 16 vCPUs (Intel Xeon)."]}